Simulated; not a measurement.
{"formula": "Ca3Se2S", "space_group": "P-3m1", "property": "spin–orbit splittings at the band edges", "method": {"name": "r²SCAN with spin–orbit coupling", "program": "dft", "known_error": "In our tests on 11 semiconductors with no atom heavier than tellurium, r²SCAN's split-off energies were typically 5% under the measured ones (in Carrier and Wei, arXiv:cond-mat/0403409), while its gaps are usually too narrow, and its spin splittings have had only one test against measurement (Sakano et al., arXiv:1205.3005)."}, "notes": ["The bands, and so the gap, were made self-consistent with spin–orbit coupling, with no atom moved.", "The crystal has an inversion, which with time reversal keeps every level twofold, so no band's spins are split.", "The remaining notes are on the crystal's structure and ground state.", "The gap in r²SCAN+rVV10 is typically 20 to 30% too narrow, by our tests."], "structure": {"cell": {"a": 4.122, "c": 10.1}, "sites": [["Ca", "1a", 0, 0, 0], ["Ca", "2d", "1/3", "2/3", 0.341], ["Se", "2d", "1/3", "2/3", 0.8296], ["S", "1b", 0, 0, 0.5]], "relaxed_in": "r²SCAN+rVV10", "starting_structure": "a calculated one from the Open Quantum Materials Database"}, "values": {"r²SCAN_gap_without_the_coupling_eV": 2.49, "r²SCAN_gap_with_the_coupling_eV": 2.37, "valence_top_at": "Γ", "conduction_bottom_at": "M", "valence_split_off_energy_eV": 0.33, "valence_spin_splitting_meV": 0, "valence_spin_splitting_coefficient_α_eV_Å": 0, "conduction_spin_splitting_meV": 0, "conduction_spin_splitting_coefficient_α_eV_Å": 0}, "ground_state": {"method": "r²SCAN+rVV10", "program": "dft", "energy_above_hull_meV_per_atom": 6, "magnetic_order": "none"}, "notes_on_the_results": {"notes": ["Without the coupling, the valence edge at Γ has three levels within 92 meV. With it, the second pair of levels there lies 70 meV lower than the first, and the third 375 meV lower. That fits one threefold level which the crystal field has split, with a split-off energy of 331 meV, though the levels' orbitals weren't examined.", "Without the coupling, the conduction edge isn't a threefold level that lies clear of the other bands, so it gets no split-off energy."]}, "run_times": {"this_property": ["r²SCAN single point, 2 runs (6 atoms): 5 s (72 k-points) and 7 s (243 k-points) on 4 vCPUs (AMD EPYC).", "r²SCAN single point with band energies, 2 runs (6 atoms, 72 k-points): 6 s (bands at 11 k-points) and 9 s (bands at 58 k-points) on 4 vCPUs (AMD EPYC).", "r²SCAN+SOC single point with band energies (6 atoms, 72 k-points, with a search for the band edges over many further k-points): 9 s on 16 vCPUs (AMD EPYC).", "Together these used 4.2 vCPU-minutes."]}}